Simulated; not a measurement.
{"property": "XPS core-level shifts at a defect", "host": "SiGe, ordered as zinc blende (the real alloy is random)", "formula": "SiGe", "space_group": "F-43m", "defect": "Ga on a site of Si next to an interstitial H", "symbol": "Ga_Si–H_i(0)", "charge": 0, "series": ["Core-level shifts of Ga in SiGe, ordered as zinc blende (the real alloy is random)", "Core-level shifts of the host's atoms around a guest on a site of Si next to an interstitial H in SiGe, ordered as zinc blende (the real alloy is random)"], "method": "Every value is calculated by DFT, and not measured, in the plane-wave PAW program VASP 6.6.1. The cell has 216 sites, on a lattice from r²SCAN in our DFT code, with one mean-value k-point, a cutoff of 410 eV, a finer grid for the density than usual and the PAW files Ga_d_GW, Ge_GW, H and Si_GW. The Ge that gets a hole has Ge_d_GW instead, whose d shell is in the valence, both with the hole and without, but not in the relaxation or the table of atoms. The start is the lowest state of this charge in an earlier search of many sites, shapes and spins, in r²SCAN and HSE06. Its relaxation is in the meta-GGA r²SCAN, as a closed shell. That state's bonds, charges and core levels are used to choose at most three atoms, within 5.5 Å of the defect. On that structure, r²SCAN, the screened hybrid HSE06 and the GGA PBEsol give each one's binding energy as the difference of two total energies (ΔSCF), without and with a whole core hole. Its electron leaves the cell, the valence electrons relax, and the atoms and the other core electrons are held. The hole has no spin, and there is no spin–orbit coupling. Such an energy holds a constant of the PAW file, so only its shift is given, from a reference in the same supercell. Our own code aligns each cell with the perfect one by its far atoms' core levels, and takes out the potential of a charged defect's images, as Kumagai and Oba's point charges (Phys. Rev. B 89, 195205) in the crystal's calculated static permittivity. Bader charges are from critic2, with the smooth valence density summed in the whole density's basins, so they can differ from all-electron ones. The warm-ups start from neutral atoms' density, which in a charged cell draws a harmless warning from VASP's mixer (BRMIX).", "definitions": "A positive shift is to a higher binding energy. It's that between two peaks of one sample, with one Fermi level, in the limit of few defects. A defect that moves the Fermi level also moves all the peaks together, which isn't counted. A charged defect's own potential is counted, with no screening by free carriers or by a nearby defect of the other sign. The initial-state part is from the Kohn–Sham core level in the ground state, and the screening part is the rest, which is negative where the electrons screen the hole better than at the reference. The final state is the one that an SCF with a closed shell reached, and there are no satellites, widths or intensities. Few atoms lie beside a dilute defect, so a shift doesn't show that its peak could be seen. A small v is a vacancy.", "lab_check": "This method missed its lab check, whose mark was a mean miss of 25%. On 36 shifts of a host's atom with one or two known bonds changed, r²SCAN's mean miss was 0.63 eV, or 56% of the measured shifts' mean size (59% in HSE06 and 52% in PBEsol). Of the 34 that were measured at 0.3 eV or more, it gave 33 the right sign and 1 almost no shift, but it gave the smaller shift of Si–H in silicon the wrong sign. All are lines of O, C, Si, Ge or As, so no metal's line was checked, and none was measured at a lone defect in a bulk crystal. They are of the same bond at a surface, at an interface or in a film, where its strain, screening and charge differ. Our shift was too large in 13 of the 14 where our defect was charged (mostly O–H), and too small in 15 of the 22 where it was neutral. On 6 shifts between two forms of a guest, mostly in heavily doped or implanted samples, r²SCAN's mean miss was 2.55 eV (89%), with every sign right. Most of that miss is from two shifts in SiO₂ between forms of opposite charge, which it made about 2.5 times too large.", "known_error": "In our tests in r²SCAN, a cell about twice as large moved 35 shifts at 16 charged defects by a mean 0.02 eV (1.5% of their mean size) and at most 0.08, and 12 shifts at 6 neutral ones by a mean 0.04 eV (6%) and at most 0.15, at a deep defect in silicon. A cutoff of 600 eV with harder PAW files for the light elements moved 20 shifts by a mean 0.01 eV (0.7%). Like atoms' core levels in the perfect cells differ by up to 0.04 eV, and mostly by under 0.01, so a shift of under 0.1 eV means little. Searching 61 defects again, with three times the random moves, found a lower state at 7 of their 183 stable charges (4%).", "notes": ["H has no core level.", "With one k-point, atoms that should be alike beside a deep defect in silicon can differ in their places and shifts, and the most shifted of them is the one given. This host's narrow gap probably gives it the same error."], "lines": [{"line": "Ga 2p", "atom": "Ga1", "which": "the defect's own Ga", "neighbours_in_r²SCAN": "1 H at 1.70 Å and 3 Ge at 2.39 to 2.41 Å", "against": "the line of Ga_Si(-1) in the same crystal", "shift_eV": {"r²SCAN": 0.84, "HSE06": 0.86, "PBEsol": 0.76}, "agreement_between_methods": "The three methods agree on the sign. They span 0.10 eV, or 12% of their mean size.", "parts_in_r²SCAN_eV": {"initial_state": 0.77, "screening": 0.07}, "alignment_and_images_included_in_r²SCAN_eV": 0.2, "reference_sites_in_r²SCAN": [{"neighbours": "4 Ge at 2.41 to 2.42 Å"}]}, {"line": "Ge 2p", "atom": "Ge4", "which": "the Ge whose bonds the defect changes most, or one of several such, which is on or near a site of its own, 2.4 Å from the nearest part of the defect", "neighbours_in_r²SCAN": "3 Si at 2.38 to 2.39 Å and 1 Ga at 2.39 Å", "against": "the line of Ge in the perfect crystal", "shift_eV": {"r²SCAN": -0.26, "HSE06": -0.27, "PBEsol": -0.23}, "agreement_between_methods": "The three methods agree on the sign. They span 0.04 eV, or 16% of their mean size.", "parts_in_r²SCAN_eV": {"initial_state": -0.23, "screening": -0.03}, "alignment_and_images_included_in_r²SCAN_eV": 0.0, "reference_sites_in_r²SCAN": [{"neighbours": "4 Si at 2.40 Å", "Bader_charge_e": -0.35}]}, {"line": "Ge 2p", "atom": "Ge3", "which": "of the Ge at and around the defect, the one with the largest positive initial-state shift, which is on or near a site of its own, 1.6 Å from the nearest part of the defect", "neighbours_in_r²SCAN": "1 H at 1.58 Å and 3 Si at 2.38 Å", "against": "the line of Ge in the perfect crystal", "shift_eV": {"r²SCAN": 0.39, "HSE06": 0.41, "PBEsol": 0.34}, "agreement_between_methods": "The three methods agree on the sign. They span 0.07 eV, or 18% of their mean size.", "parts_in_r²SCAN_eV": {"initial_state": 0.35, "screening": 0.04}, "alignment_and_images_included_in_r²SCAN_eV": 0.0, "reference_sites_in_r²SCAN": [{"neighbours": "4 Si at 2.40 Å", "Bader_charge_e": -0.35}]}], "structure_in_r²SCAN": {"shape": "One Ga lies 0.44 Å from a 4-fold site of Si, with 1 H at 1.70 Å and 3 Ge at 2.39 to 2.41 Å. One H lies between the sites, with 1 Ge at 1.58 Å and 1 Ga at 1.70 Å. Those two atoms are 1.70 Å apart.", "largest_force_eV_per_Å": 0.03, "triplet_above_the_closed_shell_at_this_structure_and_k_point_eV": 1.11, "references": {"Ga_Si(-1)": "One Ga lies on a 4-fold site of Si, with 4 Ge at 2.41 to 2.42 Å."}, "primitive_cell_Å": ["2.7734 -2.7734 0.0000", "-2.7734 0.0000 -2.7734", "2.7734 2.7734 0.0000"], "supercell_matrix": [[3, 6, 3], [3, 0, 3], [3, 0, -3]], "nearest_image_Å": 16.6}, "run_times": ["r²SCAN relaxation in VASP, with core levels and a triplet's single point, 2 runs (216 to 217 atoms): 1,542 to 1,603 s each on 16 vCPUs (AMD EPYC).", "r²SCAN relaxation of the perfect cell in VASP, with core levels (216 atoms): 697 s on 16 vCPUs (AMD EPYC).", "r²SCAN single point in VASP, and its Bader charges in critic2, 3 runs (216 to 217 atoms): 651 to 1,056 s each on 16 vCPUs (AMD EPYC).", "r²SCAN single points without a core hole and with each, in VASP, from a semilocal warm-up, 5 runs (216 to 217 atoms): 925 to 1,366 s each on 16 vCPUs (AMD EPYC, Intel Xeon).", "HSE06 single point without a core hole, in VASP, from a semilocal warm-up, 6 runs (216 to 217 atoms): 1,379 to 2,143 s each on 16 vCPUs (AMD EPYC, Intel Xeon).", "HSE06 single point with a core hole, in VASP, from a semilocal warm-up, 5 runs (216 to 217 atoms): 1,538 to 2,875 s each on 16 vCPUs (AMD EPYC, Intel Xeon).", "PBEsol single points without a core hole and with each, in VASP, from a semilocal warm-up, 5 runs (216 to 217 atoms): 280 to 927 s each on 16 vCPUs (AMD EPYC, Intel Xeon).", "PBEsol single point without a core hole, in VASP, from a semilocal warm-up (216 atoms): 227 s on 16 vCPUs (Intel Xeon)."]}